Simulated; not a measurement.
{"formula": "BaZn5", "space_group": "Cmcm", "property": "electric field gradients and quadrupole couplings", "method": {"name": "r²SCAN", "program": "dft", "known_error": "In our tests on 74 crystals, 83 quadrupole couplings of various elements lay typically 10% from the measured ones, and within 25% four times in five, though small ones can be far off."}, "notes": ["The gradients are for atoms at rest. Vzz is the tensor's principal value of largest size. A coupling is the size of eQVzz/h, for the isotope's tabulated quadrupole moment Q (Stone, IAEA, INDC(NDS)-0833, 2021). A site's number counts its element's sites in the structure's order."], "caution": "Some of these results are doubtful; see the notes after them.", "values": {"sites": {"Ba": {"Vzz_1e21_V_per_m2": -7.83, "asymmetry": 0.57, "isotope": "137Ba", "quadrupole_coupling_size_MHz": 44.7, "highest_NQR_line_MHz": 23.5}, "Zn1": {"Vzz_1e21_V_per_m2": -2.06, "asymmetry": 0.62, "Vzz_axis": "along a", "isotope": "67Zn", "quadrupole_coupling_size_MHz": 6.08, "highest_NQR_line_MHz": 1.71}, "Zn2": {"Vzz_1e21_V_per_m2": -1.15, "asymmetry": 0.44, "Vzz_axis": "at 32° to its shortest bond (to Zn)", "isotope": "67Zn", "quadrupole_coupling_size_MHz": 3.4, "highest_NQR_line_MHz": 0.986}, "Zn3": {"Vzz_1e21_V_per_m2": 4.31, "asymmetry": 0.85, "Vzz_axis": "at 85° to its shortest bond (to Zn)", "isotope": "67Zn", "quadrupole_coupling_size_MHz": 12.7, "highest_NQR_line_MHz": 3.45}}}, "structure": {"cell": {"a": 10.79, "b": 8.288, "c": 5.271}, "sites": [["Ba", "4c", 0, 0.1645, 0.25], ["Zn", "4c", 0, 0.5801, 0.25], ["Zn", "8e", 0.2978, 0, 0], ["Zn", "8g", 0.1942, 0.7717, 0.25]], "relaxed_in": "r²SCAN", "starting_structure": "a calculated one from the Materials Project"}, "ground_state": {"method": "r²SCAN", "program": "dft", "energy_above_hull_meV_per_atom": 0, "magnetic_order": "none"}, "notes_on_the_results": {"notes": ["At Zn2, a coarser mesh of k-points changes the gradient by 6%.", "At Ba, a coarser mesh of k-points may change the gradient by up to a quarter, or by 0.04 × 10²¹ V/m² where it is small.", "Where the asymmetry is near 1, Vzz's sign and axis say little."]}, "run_times": {"this_property": ["r²SCAN single point with electric field gradients (12 atoms, 768 k-points): 12 s on 16 vCPUs (AMD EPYC).", "r²SCAN single point with electric field gradients (12 atoms, 360 k-points): 14 s on 4 vCPUs (AMD EPYC).", "Together these used 4.1 vCPU-minutes."]}}